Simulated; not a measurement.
{"formula": "BiScS3", "space_group": "R3c", "property": "Seebeck coefficient against doping and temperature", "of": {"carriers": "holes"}, "method": {"name": "Boltzmann equation at a constant relaxation time, on r²SCAN's bands with spin–orbit coupling", "program": "The DFT code and BoltzTraP2 26.3.1", "known_error": "In our only tests with gaps over 1 eV in r²SCAN, on three oxides and TiCoSb, whose gaps reach 2.2 eV, it fell short of all 14 measured coefficients, typically by a third."}, "notes": ["BoltzTraP2 interpolated the bands from 190 k-points that symmetry leaves distinct, and misses further points near the edges by about 1 meV.", "Each mass is that of one parabolic band with as many holes and the same conductivity or Seebeck coefficient. Those are of the holes alone, and count the undoped crystal's own among them.", "The values without an axis are for grains of all orientations side by side.", "While one sign of carrier conducts, the coefficient depends on how the relaxation time changes with energy, and not on its length. The second set of values has scattering in proportion to the density of states, which in doped crystals missed measurements by more, nearly always falling short, and sometimes had the wrong sign.", "The highest power factor is sought among the dopings of 10¹⁷ to 10²¹ per cm³ that give the coefficient the carriers' own sign, and leave the Fermi level within 0.5 eV of the gap.", "Doping only moves the Fermi level in the static crystal's bands, which is crude at 10²¹ per cm³. Phonon drag and polarons are left out, and whether the crystal can be so doped or so heated isn't calculated.", "The remaining notes are on the crystal's structure and ground state.", "Without spin–orbit coupling, the gap in r²SCAN of a compound of Pb, Bi or Po can be far wider than the real one, as it is in PbTe and Bi₂Te₃.", "With spin–orbit coupling a gap in r²SCAN is usually too narrow, so it needn't be nearer the real one than the gap without."], "caution": "Some of these results are doubtful; see the notes after them.", "values": {"net_doping_per_cm3": [1e+18, 1e+19, 1e+20, 1e+21], "seebeck_coefficient_microvolt_per_K": {"300 K": [607, 410, 216, 53], "600 K": [680, 482, 285, 104], "900 K": [696, 526, 329, 142]}, "seebeck_coefficient_with_scattering_by_density_of_states_microvolt_per_K": {"300 K": [568, 370, 183, 39], "600 K": [649, 451, 256, 75], "900 K": [641, 491, 294, 105]}, "seebeck_coefficient_by_axis_microvolt_per_K": {"a": {"300 K": [609, 411, 218, 55], "600 K": [684, 486, 289, 109], "900 K": [710, 533, 336, 151]}, "c": {"300 K": [604, 406, 213, 49], "600 K": [673, 475, 278, 92], "900 K": [666, 511, 314, 121]}}, "conductivity_over_relaxation_time_1e18_per_ohm_m_s": {"300 K": [0.028, 0.28, 2.7, 23], "600 K": [0.025, 0.25, 2.5, 22], "900 K": [0.024, 0.23, 2.3, 21]}, "conductivity_over_relaxation_time_by_axis_1e18_per_ohm_m_s": {"a": {"300 K": [0.027, 0.27, 2.7, 24], "600 K": [0.025, 0.25, 2.5, 23], "900 K": [0.024, 0.24, 2.3, 22]}, "c": {"300 K": [0.029, 0.28, 2.8, 22], "600 K": [0.025, 0.25, 2.4, 20], "900 K": [0.023, 0.21, 2.1, 18]}}, "undoped_seebeck_coefficient_microvolt_per_K": {"600 K": 108, "900 K": 133}, "undoped_seebeck_coefficient_with_scattering_by_density_of_states_microvolt_per_K": {"600 K": -299, "900 K": -117}, "undoped_seebeck_coefficient_by_axis_microvolt_per_K": {"a": {"600 K": 301, "900 K": 262}, "c": {"600 K": -159, "900 K": -66}}, "undoped_conductivity_over_relaxation_time_1e18_per_ohm_m_s": {"600 K": 7e-05, "900 K": 0.0059}, "undoped_conductivity_over_relaxation_time_by_axis_1e18_per_ohm_m_s": {"a": {"600 K": 6.1e-05, "900 K": 0.0054}, "c": {"600 K": 8.8e-05, "900 K": 0.007}}, "undoped_carriers_of_each_sign_per_cm3": {"600 K": 1500000000000000.0, "900 K": 1.4e+17}, "fermi_level_below_the_valence_band_top_eV": {"300 K": [-0.12, -0.06, 0.0, 0.14], "600 K": [-0.3, -0.18, -0.05, 0.13], "900 K": [-0.49, -0.31, -0.12, 0.1]}, "conductivity_mass_in_electron_masses": {"300 K": [1.0, 1.0, 1.0, 1.2], "600 K": [1.1, 1.1, 1.1, 1.3], "900 K": [1.2, 1.2, 1.2, 1.4]}, "seebeck_mass_in_electron_masses": {"300 K": [2.4, 2.4, 2.4, 1.8], "600 K": [2.1, 2.1, 2.1, 1.9], "900 K": [2.0, 2.0, 2.0, 1.9]}, "highest_power_factor_over_relaxation_time_1e10_W_per_m_K2_s": {"300 K": 14, "600 K": 28, "900 K": 42}, "doping_at_that_power_factor_per_cm3": {"300 K": 2e+20, "600 K": 4e+20, "900 K": 7e+20}, "seebeck_coefficient_at_that_power_factor_microvolt_per_K": {"300 K": 159, "600 K": 168, "900 K": 165}, "gap_of_these_bands_eV": 1.23}, "structure": {"cell": {"a": 6.83, "c": 17.834}, "sites": [["Bi", "6a", 0, 0, 0], ["Sc", "6a", 0, 0, 0.1996], ["S", "18b", 0.0614, 0.3481, 0.2727]], "relaxed_in": "r²SCAN", "starting_structure": "a calculated one, made by putting other elements into a structure from the Materials Project or the Crystallography Open Database and relaxing it with the learned potential PET-OMat"}, "ground_state": {"method": "r²SCAN", "program": "dft", "energy_above_hull_meV_per_atom": 38, "magnetic_order": "none"}, "notes_on_the_results": {"notes": ["The undoped crystal's own electrons and holes change the coefficient by 10 μV/K or more up to 10¹⁸ per cm³ at 900 K, and the second set's often at heavier doping and lower temperature too. Those values hang on the gap, and on giving electrons and holes the same relaxation time. r²SCAN usually makes a gap too narrow. HSE06 gives these bands a gap of 1.61 eV.", "The bands have a gap of 1.23 eV, against a gap of 1.89 eV without spin–orbit coupling.", "Within 0.3 eV of their top, the valence bands have maxima at a point near k = (0.24, 0, 0.03) (one valley, in one spin–orbit branch), at a point near k = (0.24, 0, 0.03) (one valley, in one spin–orbit branch, 0.03 eV lower) and at Γ (one valley, 0.24 eV lower). Here k is in the reciprocal axes of the conventional cell. Valleys with a barrier of under 15 meV between them count as one. Where the coupling parts the spins, a valley that is named for a point may lie beside it.", "The undoped values hang on the gap, and the coefficient above all on the assumption that electrons and holes have the same relaxation time. At 600 and 900 K the two sets disagree even in its sign, so the bands alone don't settle it. At 600 K they hold only for a perfect crystal, since a real one's defects can outnumber so few carriers. At 600 K the coefficient can be tens of μV/K off, since the sums count no state over 18 kT from the Fermi level. At 300 K the gap is too wide for the sums to give them."]}, "run_times": {"this_property": ["r²SCAN+SOC single point with band energies, 3 runs (10 atoms, 50 k-points): from 35 s (bands at 28 k-points) to 92 s (bands at 116 k-points) on 16 vCPUs (Intel Xeon), summing to 3.0 min.", "BoltzTraP2, band interpolation and Boltzmann transport (10 atoms, 18 bands, 190 irreducible k-points): 10 s on 4 vCPUs (AMD EPYC).", "BoltzTraP2, band interpolation and search for valleys (10 atoms, 18 bands, 190 irreducible k-points): 4 s on 4 vCPUs (AMD EPYC).", "Together these used 48 vCPU-minutes."]}}